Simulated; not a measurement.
{"formula": "Ni2Pt6Zn", "space_group": "P4_2/mnm", "property": "magnetic ground state among collinear orders", "method": {"name": "r²SCAN", "program": "dft", "known_error": "On metals of V to Ni other than oxides and halides in our tests, it told rightly whether a magnet has a net moment or is an antiferromagnet in 82 of 96, made strong magnets' net moments 14% too large on average, and gave moments to 13 of 22 that have no magnetic order. Its competing phases and elements may have used any of our builds. Put on one zero, their energies agreed within 0.13 meV per atom in nine of ten, but about one magnetic run in fifty ended in another state."}, "notes": ["The moments are spins alone, and a site's is that within a sphere whose radius is about 0.4 of its atom's shortest bond.", "A label such as Pt1 counts that element's sites, in the structure's order.", "The values with spin–orbit coupling rest on a further run, with no atom moved and the spins started along c. All the others leave it out.", "Moments that are too large can reverse the polarisation's sign, as they do in iron.", "In our tests r²SCAN made most magnetic metals' net moments too large, a few by over half. A weak moment can be several times too large, and even a large one may not be real."], "caution": "Some of these results are doubtful; see the notes after them.", "values": {"magnetic_order": "ferromagnetic", "kind_of_order_is_decided_in_this_method": true, "net_moment_μB_per_formula_unit": 2.62, "magnetisation_T": 0.24, "site_moments_μB": {"Ni": 0.94, "Pt1": 0.13, "Pt2": 0.16}, "spin_polarisation_at_fermi_level_percent": -38, "with_spin_orbit": {"sizes_of_spin_moments_μB": {"Ni": 0.91, "Pt": 0.15}, "net_spin_moment_μB_per_formula_unit": 2.52}, "without_it_on_the_same_k_points": {"sizes_of_spin_moments_μB": {"Ni": 0.95, "Pt": 0.16}, "net_spin_moment_μB_per_formula_unit": 2.64}, "list_of_orders": [{"order": "parallel spins", "energy_meV_per_magnetic_atom": 0}, {"order": "spins opposed in none of the Ni–Ni pairs at 3.88 Å, none at 3.97 Å, half at 4.66 Å and all at 5.99 Å", "energy_meV_per_magnetic_atom": 17.9}, {"order": "spins opposed in none of the Ni–Ni pairs at 3.88 Å, all at 3.97 Å, half at 4.66 Å and none at 5.99 Å", "energy_meV_per_magnetic_atom": 24}, {"order": "spins opposed in all of the Ni–Ni pairs at 3.88 Å, all at 3.97 Å, half at 4.66 Å and none at 5.99 Å", "energy_meV_per_magnetic_atom": 30}]}, "structure": {"cell": {"a": 8.095, "c": 3.876}, "sites": [["Ni", "4f", 0.3266, 0.3266, 0], ["Pt", "4g", 0.3456, 0.6544, 0], ["Pt", "8i", 0.0045, 0.6741, 0], ["Zn", "2a", 0, 0, 0]], "relaxed_in": "r²SCAN", "starting_structure": "a calculated one from the Alexandria database"}, "ground_state": {"method": "r²SCAN", "program": "dft", "energy_above_hull_meV_per_atom": 22}, "notes_on_the_results": {"notes": ["By their coarse meshes of k-points, the list's energies can be several meV off.", "The polarisation is averaged over about 0.1 eV, and is negative since it favours the minority spin.", "This is the lowest state found from 13 collinear starts. The list's distances and energies, per Ni, are from rougher runs with fewer k-points, on the structure relaxed from parallel spins. With the two compared states relaxed and with the full k-points, the best other state lies 15.7 meV per Ni higher. The list leaves out further states, from +39 up."]}}